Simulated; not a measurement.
{"subject": "Diffusion of one Re adatom on Si(111), with one H on each top Si atom", "series": ["Adatoms on Si(111), with one H on each top Si atom, in which the adatom changes"], "substrate": "The cell has H₁₈Si₅₄ and one adatom, in 11.53 × 11.53 Å at 120°, and is 25.5 Å high. The slab was cut from the bulk crystal, with 3 bilayers and an H-capped back. The lowest bilayer and its H are held. Its lattice constants are r²SCAN+rVV10's. The clean slab was relaxed in each semilocal method, also from one random shake, which found nothing lower by over 0.02 eV.", "method": {"r²SCAN+rVV10": "Plane-wave PAW in the DFT code, with a cutoff of 510 eV (the middle of a smooth one), 2 × 2 k-points centred on Γ, Gaussian smearing of 0.01 eV extrapolated to zero, and a dipole correction. Spin is collinear, with a free moment. Each site and saddle is converged to 0.03 eV/Å on DFT's own forces, and each saddle's DFT curvature along its path is negative or nearly zero, unless a doubt says otherwise. Forces had an SCF tolerance of 1e-6 eV an atom, which is looser than the default. Each energy had the default, and the program's search for lower electronic states.", "rev-vdW-DF2": "Converged in the same way in the same cell, with a cutoff of 510 eV. Its points began at r²SCAN+rVV10's, and it had no search of its own for other sites or paths.", "PBEsol": "Converged in the same way in the same cell, with a cutoff of 510 eV. Its points began at r²SCAN+rVV10's, and it had no search of its own for other sites or paths.", "HSE06+D3(BJ)": "Single points on r²SCAN+rVV10's structures, at 510 eV, with the search for lower electronic states. D3 has its published weights, under which its coefficients can jump along a path, so the barriers are HSE06's without it. Only each route's highest saddle was repeated.", "search": "The learned potential PET-MAD-S v1.6.0 and then PET-OMat-S v1.0.0, corrected to this case's 191 r²SCAN+rVV10 points, proposed the structures. From 8 unlike places it found 12 sites and traced 204 paths between sites. Exchange with the surface's atoms isn't covered. Every energy here is DFT's, but which sites a saddle joins, and the stability of each point in other directions, rest on that corrected potential. Two uncorrected potentials also relaxed starts on and between the surface's caps. DFT tried 1 proposal of theirs, which gave no site under the lowest until then. Routes that stop at a minimum beneath the surface weren't sought.", "left_out": "The energies have no zero-point or thermal part, and no spin–orbit coupling. The cell is neutral, and the surface has no defects but those named."}, "known_errors": ["Against 87 measured barriers on flat faces, mostly of metals, r²SCAN+rVV10's median error is 26% (0.08 eV), more often too high than too low, which misses our mark of 20%. Between cases that share an adatom or a substrate and differ by over 0.1 eV, it has the right order in 169 of 186 pairs, with a mean error of 47% of the mean difference. The measurements have errors too, and those of different laboratories sometimes differ severalfold. Only 9 of them aren't on metals (Ge(001), Si(001), TiO2(110), graphene), and there the median error is 31% (0.09 eV), or 26% in PBEsol.", "Against 26 measured adsorption energies of metal atoms, nearly all on metals, r²SCAN+rVV10's median error is 26% (0.53 eV; always guessing the measured median gives 15%), and it binds too strongly in 21. That misses our mark of 10%.", "A harder search from other starts, begun on another potential, was made for 19 random cases of this sort (4 slower ones, on the less symmetric faces above all, had not ended, and may do worse). It changed 1 of 18 barriers by over 0.03 eV (+0.12 eV), and 3 more had a value in only one of the searches. Rearranged structures are only met by chance, and it met one over 0.1 eV below the usual search's lowest in 4 of those cases. In one its lowest site was 0.1 eV (3%) lower.", "Thicker or wider slabs of this sort weren't tried with an adatom."], "meanings": "An adsorption energy is from the clean slab and the free atom, and is negative where the atom binds. A barrier for hopping is the highest saddle on the lowest route that was found from the adatom's lowest site to a copy of it, less that site's energy. A structure counts as rearranged, and not as a site, if an atom of the slab has left its place, or if the adatom lies over 2 Å below where it would touch the slab from above (by covalent radii). Hydrogen isn't counted in that height, and at a site the hydrogens may have turned, and one may have left its atom, by up to 4.2 Å.", "doubts": ["Some of these results are doubtful; see the notes after them."], "energies_eV": {"barrier for hopping, in the easiest direction": {"r²SCAN+rVV10": 1.206, "rev-vdW-DF2": 1.389, "HSE06": 1.044}, "adsorption energy": {"r²SCAN+rVV10": -4.092, "rev-vdW-DF2": -4.234, "HSE06+D3(BJ)": -3.62}, "adsorption energy in the rearranged structure": {"r²SCAN+rVV10": -4.524}}, "not_found": ["PBEsol lacks a value where a point relaxed away to another place."], "agreement_between_methods": ["The barrier for hopping spans 0.345 eV among these 3 methods, or 28% of their mean size.", "The adsorption energy spans 0.614 eV among these 3 methods, or 15% of their mean size.", "They agree on the sign of each energy that more than one of them gives."], "routes_in_r²SCAN+rVV10": {"barrier for hopping, in the easiest direction": "Routes of this height span the whole plane. On the corrected potential one of them has 5 moves, of 3.9, 0.1, 0.1, 0.1 and 0.1 Å, and advances by (-1.9, 3.3) Å. A move of under 0.3 Å is the surface's own rearrangement, such as a dimer's flip."}, "sites_and_saddles_in_r²SCAN+rVV10": {"lowest site": {"nearest_neighbours_A": "1 H at 1.65, 1 H at 1.85, 1 Si at 2.34, 1 Si at 2.35, 1 Si at 2.36, 1 Si at 2.45, 1 Si at 2.65, 1 Si at 2.72", "height_over_the_clean_slab's_outermost_atom_A": -0.99, "most_displaced_atom_of_the_slab": "H, by 2.40 Å, with its neighbours 1 Re at 1.65 Å", "adatom's_Hirshfeld_moment_muB": 0.39, "cell's_moment_muB": 1.0, "highest_filled_and_lowest_empty_level_at_the_sampled_k_points_from_the_vacuum_eV": {"r²SCAN+rVV10": [-4.73, -4.34], "HSE06+D3(BJ)": [-4.9, -4.13]}, "atoms_around_the_adatom_A": "Re 0.00 0.00 0.00; H -0.32 -0.57 1.52; H 1.33 0.86 0.96; Si -1.91 1.29 -0.39; Si 1.93 1.16 -0.65; Si 0.42 -2.33 -0.01; Si -1.86 -0.97 -1.27; Si 1.99 -1.11 -1.35; Si -0.03 2.34 -1.39; H 1.13 -2.96 1.15"}, "saddle of the hop": {"energy_over_the_lowest_site_eV": 1.206, "nearest_neighbours_A": "1 H at 1.65, 1 H at 1.68, 1 Si at 2.41, 1 Si at 2.42, 1 Si at 2.64", "height_over_the_clean_slab's_outermost_atom_A": -0.06, "most_displaced_atom_of_the_slab": "H, by 2.09 Å, with its neighbours 1 Re at 1.68 Å", "adatom's_Bader_charge_e": 0.46, "adatom's_Hirshfeld_moment_muB": 2.34, "cell's_moment_muB": 3.0, "highest_filled_and_lowest_empty_level_at_the_sampled_k_points_from_the_vacuum_eV": {"r²SCAN+rVV10": [-5.15, -4.48], "HSE06+D3(BJ)": [-5.41, -4.17]}, "adatom's_rough_share_of_the_motion_along_the_path": 0.36, "atoms_around_the_adatom_A": "Re 0.00 0.00 0.00; H 0.30 -0.89 1.36; H -0.49 1.00 1.25; Si -0.79 -1.82 -1.37; Si 1.21 1.56 -1.40; Si 1.17 -0.69 -2.26; H -2.74 1.54 0.05; Si -2.68 1.52 -1.44; Si -0.74 2.62 -2.19; H 3.05 -1.76 0.05; Si -2.68 -0.70 -2.21; Si 3.08 -1.79 -1.44"}, "other site 1": {"energy_over_the_lowest_site_eV": 0.127, "nearest_neighbours_A": "1 H at 1.65, 1 Si at 2.32, 1 Si at 2.37, 2 Si at 2.39, 2 Si at 2.58", "height_over_the_clean_slab's_outermost_atom_A": -1.16, "most_displaced_atom_of_the_slab": "H, by 2.76 Å, with its neighbours 1 Re at 1.65 Å", "adatom's_Bader_charge_e": -0.41, "adatom's_Hirshfeld_moment_muB": 0.46, "cell's_moment_muB": 1.0, "highest_filled_and_lowest_empty_level_at_the_sampled_k_points_from_the_vacuum_eV": {"r²SCAN+rVV10": [-4.88, -4.73]}, "atoms_around_the_adatom_A": "Re 0.00 0.00 0.00; H -0.33 -0.19 1.60; Si -1.74 -1.01 -1.16; Si 2.05 1.18 -0.12; Si -1.79 1.57 0.18; Si 0.46 -2.33 0.18; Si 0.10 2.32 -1.13; Si 2.06 -1.07 -1.13; H 1.02 -2.99 1.41; H -2.07 2.39 1.41; Si -1.81 -1.05 -3.50; Si 0.09 2.29 -3.46; Si 2.03 -1.07 -3.46"}, "rearranged structure": {"energy_over_the_lowest_site_eV": -0.432, "place": "beneath the surface", "nearest_neighbours_A": "1 Si at 2.39, 2 Si at 2.45, 1 Si at 2.46, 3 Si at 2.69, 3 Si at 2.72", "height_over_the_clean_slab's_outermost_atom_A": -3.06, "most_displaced_atom_of_the_slab": "H, by 0.18 Å", "adatom's_Hirshfeld_moment_muB": 0.36, "cell's_moment_muB": 1.0, "atoms_around_the_adatom_A": "Re 0.00 0.00 0.00; Si 0.00 0.00 -2.39; Si 0.00 2.31 0.82; Si -2.00 -1.16 0.82; Si 2.00 -1.16 0.82; Si -1.90 1.10 1.54; Si 0.00 -2.20 1.55; Si 1.91 1.10 1.55; Si 1.94 -1.12 -1.54; Si 0.00 2.24 -1.54; Si -1.94 -1.12 -1.54; H -1.77 1.02 3.03; H 1.76 1.03 3.03; H -0.01 -2.04 3.03"}}, "clean_surface": {"band_edges_on_a_Γ_centred_3x3_mesh_from_the_vacuum_eV": {"r²SCAN+rVV10": [-4.92, -3.63], "HSE06+D3(BJ)": [-5.15, -3.44]}, "the_same_at_the_k_points_of_the_adatom's_runs,_which_can_miss_the_edges": {"r²SCAN+rVV10": [-4.92, -3.63], "HSE06+D3(BJ)": [-5.15, -3.44]}}, "free_atom": {"moment_muB": {"r²SCAN+rVV10": 5.0, "rev-vdW-DF2": 5.0, "PBEsol": 5.0, "HSE06+D3(BJ)": 5.0}}, "notes_on_the_results": {"doubts": ["The search in r²SCAN+rVV10 ended with a site or path that DFT hadn't converged and that might change a barrier.", "The search in r²SCAN+rVV10 stopped at its limit of paths or time, with rival routes untraced, so a barrier may be too high, and the direction that is called the easiest is only the easiest that was found.", "The search met a structure in which the atom has gone beneath the surface, or displaced or reacted with its atoms, and which is 0.43 eV lower in r²SCAN+rVV10. So any barriers are those of a metastable adatom, and the barrier to that structure, which wasn't calculated, may be lower.", "In r²SCAN+rVV10 a path between sites that is lower than the hop leads down into a rearranged structure, on the corrected potential. It wasn't counted as a hop, so the atom may well sink or react before it hops, and no rates are given.", "At the lowest site one Si–H bond has gone from 1.50 to 3.11 Å, with that H 1.65 Å from the adatom. So the adsorption energy includes a partial or whole reaction with the surface, and a hop may break and remake such bonds. Routes on which the atom carries that H away weren't counted, and may be far easier.", "In r²SCAN+rVV10 the rearranged structure has partly filled or nearly touching levels, so the energy and moment there may depend on the cell and the k-mesh, and no polaron was sought.", "In r²SCAN+rVV10, rev-vdW-DF2, PBEsol and HSE06+D3(BJ) the spin differs between a site and its saddle. The barrier assumes that it changes freely, and a crossing of the two states elsewhere on the path could lie higher."]}, "run_times": ["r²SCAN+rVV10 relaxation of a clean slab (72 atoms): 49 s on 16 vCPUs (AMD EPYC).", "search for sites and paths on the learned potential PET-MAD-S v1.6.0 (73 atoms): 1,281 s on 8 vCPUs (AMD EPYC).", "r²SCAN+rVV10 single points that steer the search in the DFT code, 50 runs (73 atoms): 11 to 34 s each on one H100.", "search for sites and paths on the learned potential PET-OMat-S v1.0.0, corrected to the DFT points so far (73 atoms): 1,286 s on 8 vCPUs (Intel Xeon).", "search for sites and paths on the learned potential PET-OMat-S v1.0.0, corrected to the DFT points so far, 11 runs (73 atoms): 2,011 to 16,837 s each on 16 vCPUs (AMD EPYC, Intel Xeon).", "r²SCAN+rVV10 points that settle a minimum, and its search for lower states, in the DFT code, 5 runs (73 atoms): 25 to 48 s each on one H100.", "r²SCAN+rVV10 points that settle a saddle, and its search for lower states, in the DFT code, 14 runs (73 atoms): 32 to 72 s each on one H100.", "search for sites between the caps, on the learned potential PET-MAD-S v1.6.0 (73 atoms): 59 s on 16 vCPUs (AMD EPYC).", "search for sites between the caps, on the learned potential PET-OMat-S v1.0.0 (73 atoms): 57 s on 16 vCPUs (AMD EPYC).", "r²SCAN+rVV10 single point of a clean slab, with the search for lower states, in the DFT code (72 atoms): 60 s on 16 vCPUs (AMD EPYC).", "r²SCAN+rVV10 states of a free atom in the DFT code (1 atoms): 32 s on 8 vCPUs (AMD EPYC).", "r²SCAN+rVV10 single point of a clean slab, for its band edges, in the DFT code (72 atoms): 6 s on one H200.", "rev-vdW-DF2 relaxation of a clean slab, 2 runs (72 atoms): 23 to 64 s each on 16 vCPUs (AMD EPYC).", "rev-vdW-DF2 single point of a clean slab, with the search for lower states, in the DFT code (72 atoms): 39 s on 16 vCPUs (AMD EPYC).", "rev-vdW-DF2 states of a free atom in the DFT code (1 atoms): 25 s on 8 vCPUs (AMD EPYC).", "rev-vdW-DF2 points that settle a minimum, and its search for lower states, in the DFT code, 2 runs (73 atoms): 27 to 32 s each on one H100.", "rev-vdW-DF2 points that settle a saddle, and its search for lower states, in the DFT code (73 atoms): 29 s on one H100.", "PBEsol relaxation of a clean slab, 2 runs (72 atoms): 12 to 44 s each on 16 vCPUs (AMD EPYC).", "PBEsol single point of a clean slab, with the search for lower states, in the DFT code (72 atoms): 54 s on 16 vCPUs (AMD EPYC).", "PBEsol states of a free atom in the DFT code (1 atoms): 14 s on 8 vCPUs (AMD EPYC).", "PBEsol points that settle a minimum, and its search for lower states, in the DFT code, 2 runs (73 atoms): 32 to 33 s each on one H100.", "PBEsol points that settle a saddle, and its search for lower states, in the DFT code (73 atoms): 33 s on one H100.", "HSE06+D3(BJ) single point of a clean slab, with the search for lower states, in the DFT code (72 atoms): 23 s on one H100.", "HSE06+D3(BJ) states of a free atom in the DFT code (1 atoms): 29 s on 8 vCPUs (AMD EPYC).", "HSE06+D3(BJ) single point of a clean slab, for its band edges, in the DFT code (72 atoms): 10 s on one H100.", "HSE06+D3(BJ) single points, with the search for lower states, in the DFT code (73 atoms): 56 s on one H100."]}